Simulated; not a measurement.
{"formula": "Tl3AsS4", "space_group": "Pnma", "property": "the band gap in the modified Becke–Johnson potential, a semilocal stand-in for a hybrid", "method": {"name": "the mBJ potential, starting from the crystal as relaxed in r²SCAN+rVV10", "program": "VASP 6.6.1", "run_in": "mBJ", "in_general": "Tran and Blaha's potential (2009) is made for gaps. It is self-consistent on the ground state's structure and magnetic order, without spin–orbit coupling. In our tests against measured gaps, it erred by 0.2 eV without bias for 29 common s–p semiconductors, where r²SCAN was 0.55 too low. mBJ averaged 0.7 too low for wide-gap insulators, 0.4 for empty d shells and 1.3 for copper(I). Open d shells can be far off. VASP gives the potential and its levels, and our own scripts find the band edges.", "caveats": ["The authors of mBJ fitted its two parameters to the measured band gaps of 23 solids, and this crystal may have been among them."]}, "values": {"band_gap_in_mBJ_in_eV": 1.95, "excess_of_the_least_direct_gap_over_the_band_gap_in_mBJ_in_eV": 0.03}, "structure": {"cell": {"a": 8.889, "b": 10.781, "c": 9.083}, "sites": [["Tl", "4c", 0.1121, 0.25, 0.1098], ["Tl", "8d", 0.0633, 0.5485, 0.3045], ["As", "4c", 0.2187, 0.25, 0.5271], ["S", "4c", 0.1936, 0.25, 0.7674], ["S", "4c", 0.494, 0.25, 0.0674], ["S", "8d", 0.1565, 0.5854, 0.9644]], "relaxed_in": "r²SCAN+rVV10", "starting_structure": "a measured one from the Crystallography Open Database"}, "notes_on_the_results": {"notes": ["Band gap in mBJ, by VASP, on the structure that r²SCAN+rVV10 gave: 1.95 eV, indirect, from the zone-boundary point k = (0, 0, 0.5) to a point near k = (0.25, 0, 0). The least direct gap is 1.98 eV, at a point near k = (0, 0, 0.22). Here k is in the reciprocal axes of the conventional cell.", "The potential's strength c, which follows from the cell's mean of |∇ρ|/ρ, is 1.26. Becke and Johnson's own potential has c = 1.", "Band gap in r²SCAN+rVV10 itself, by our DFT code in the ground state: 1.69 eV, indirect, from the zone-boundary point k = (0, 0, 0.5) to a point near k = (0, 0, 0.17)."]}, "run_times": {"this_calculation": ["VASP, mBJ ground state and band-edge search (32 atoms, 3×3×3 k-mesh): 58 min on 16 vCPUs (Intel Xeon)."]}}